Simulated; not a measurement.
{"formula": "MgSe", "space_group": "P4_2/mnm", "property": "orbital make-up of the electronic states", "method": {"name": "r²SCAN+rVV10, with Löwdin's projections of the states", "program": "our DFT code", "known_error": "In our tests on 61 crystals, our DFT code and VASP agreed within 0.05 eV on a centre and 1 point on a share nine times in ten, but another choice of orbitals often changes a share by 10 to 60% of itself, and typically moves a centre by 0.1 eV, or by 0.3 for an early metal's d and 0.7 for a metal's p."}, "notes": ["Our DFT code projects the states on free atoms' orbitals, made orthogonal by Löwdin's method, and our own script averages over energy, so counts and shares are approximate.", "A shell's centre is the mean energy of the middle 80% of its filled states, over all its element's atoms, and its marks are the means around their 10% and 90% points. Its count includes its share of the bonds, so a formally empty shell has one too.", "Energies are from the valence-band top, and states are counted down to −17 eV. A shell may have gaps between its marks, so its centre is a mean and needn't be a level. Weight in a distant band can pull a mark far out, and the centre too.", "The shares of the highest filled and the lowest empty state are means over any states that are degenerate with them. Those within 0.3 eV can differ, since a flatter band nearby can outweigh that state.", "These states are calculated without spin–orbit coupling, which would split Se 4p.", "The remaining notes are on the crystal's structure and ground state.", "The gap in r²SCAN+rVV10 is typically 20 to 30% too narrow, by our tests."], "caution": "Some of these results are doubtful; see the notes after them.", "structure": {"cell": {"a": 7.126, "c": 4.271}, "sites": [["Mg", "4f", 0.172, 0.172, 0], ["Se", "4g", 0.1904, 0.8096, 0]], "relaxed_in": "r²SCAN+rVV10", "starting_structure": "a calculated one from the Alexandria database"}, "values": {"filled_shells": {"Se 4p": {"electrons_per_atom": 5.4, "centre_eV": -1.44, "lower_mark_eV": -2.9, "upper_mark_eV": -0.5}}, "shares_within_0.3_eV_of_the_valence_band_top_percent": {"Se 4p": 98, "the rest": 2}, "shares_within_0.3_eV_of_the_conduction_band_bottom_percent": {"Se 4p": 4, "the rest": 96}, "shares_of_the_highest_filled_state_percent": {"Se 4p": 98, "the rest": 2}, "shares_of_the_lowest_empty_state_percent": {"the rest": 100}}, "ground_state": {"method": "r²SCAN+rVV10", "program": "our DFT code", "energy_above_hull_meV_per_atom": 53, "magnetic_order": "none"}, "notes_on_the_results": {"notes": ["The rest of the states lies in shells that aren't named, such as most elements' outer s, or in no orbital, as between the atoms. At the conduction-band bottom it is so large that the named shells are a poor description. Most metals' empty p shells aren't projected on, so their neighbours' counts and shares take in part of that weight.", "The remaining notes are on the crystal's structure and ground state.", "The crystal lies 53 meV per atom above another structure of this formula, a measured one (COD 9008673) in space group Fm-3m."]}, "run_times": {"this_property": ["Our DFT code, r²SCAN+rVV10 single point with density of states (8 atoms, 96 k-points, 832-point k-mesh for the density of states): 12 s on 16 vCPUs (AMD EPYC)."]}}